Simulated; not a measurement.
{"material": "amorphous Al₅₄Na₂₅P₁₁Si₁₀ oxide", "family": "silicate glasses and oxynitrides", "design": {"base": "Al", "second": "Si", "second_percent": 10, "third": "P", "third_percent": 11, "fourth": "Na", "fourth_percent": 25, "nitrogen": 0}, "nominal_atomic_percent": {"Al": 22.41, "Na": 10.37, "O": 58.51, "P": 4.56, "Si": 4.15}, "method": "One cell of this glass, which learned potentials quenched from the melt and DFT then relaxed. One cell's values scatter about the glass's. Springs kept the hot anions from pairing. So fast a quench leaves more disorder than a real glass has, and the composition may really crystallise or unmix. VASP then calculated the cells in r²SCAN+rVV10 at one k-point, without spin. A cell counts as relaxed if no force is over 0.15 eV/Å. A learned potential proposes how the ions follow a strain or a field, and directions in which it slides are pinned. That can leave one cell's modulus a fifth too high. The moduli are Voigt's averages, an upper bound. Neighbours are counted within 1.32 times the cation's usual distance to its three nearest anions, and their means are over the cations. The mean bond length averages each kind of bond's median. The formation energy is from the elements' crystals and molecules, whose runs had their own cutoff and k-meshes, with no correction. The electrons' responses are plain r²SCAN's. The spectrum is of independent electrons on a finer mesh, with the empty bands raised by HSE06's shift. Tauc's line is fitted where α is 30,000 to 200,000 per cm, and no gap is given where it ends well below the cells' lowest transitions. The index is at 633 nm, from ε∞ in a finite field, with that spectrum's dispersion.", "check_against_measurements": {"summary": "Against measurements on dense films and bulk glasses of oxides and oxynitrides, this method's mean error, and its root-mean-square error in a change, were: density 1% low and 5% (45 cases); Young's modulus 18% low and 21% (29 cases); index 1% high and 3% (34 cases); dielectric constant κ 3% low and 37% (76 cases); Tauc gap 13% low and 23% (31 cases, and 1 with no value). Over amorphous materials of all sorts, they were 1% high and 2% for 50 bond lengths, and 1% high and 13% for 53 coordination numbers. No formation energy or thermal conductivity was compared.", "properties": {"density": {"bar": "met", "least_change_taken_as_resolved": "12%"}, "Young's modulus": {"bar": "missed, with an error in a change of 21% (23% among films), against a bar of 11% and 64% for predicting no change", "least_change_taken_as_resolved": "26%"}, "refractive index": {"bar": "missed, with an error in a change of 4.1% among films, against a bar of 3.5% and 19% for predicting no change", "least_change_taken_as_resolved": "7%"}, "dielectric constant κ": {"bar": "missed, with an error in a change of 37% (45% among films), against a bar of 15% and 90% for predicting no change", "least_change_taken_as_resolved": "45%"}, "Tauc gap": {"bar": "missed, with an error in a change of 23%, against a bar of 9% and 39% for predicting no change", "least_change_taken_as_resolved": "26%"}, "mean bond length": {"bar": "missed, with an error in a change of 2.7% among films, against a bar of 2% and 22% for predicting no change", "least_change_taken_as_resolved": "4%"}, "mean coordination number": {"bar": "missed, with an error in a change of 13% (15% among films), against a bar of 10% and 69% for predicting no change", "least_change_taken_as_resolved": "17%"}}}, "atoms_in_the_cell": {"Al": 23, "Na": 11, "O": 58, "P": 4, "Si": 4}, "density_g_per_cm3": 2.78, "youngs_modulus_gpa": 101.87, "mean_coordination": 4.524, "mean_bond_length_angstrom": 1.942, "formation_energy_ev_per_atom": -2.952, "bulk_modulus_gpa": 74.655, "shear_modulus_gpa": 40.025, "failures": [], "structure_from_the_learned_potential": {"cubic_cell_side_angstrom": 10.718, "positions_angstrom": {"Al": [[8.977, 2.231, 5.893], [3.387, 8.499, 4.82], [8.688, 5.342, 9.186], [8.363, 8.269, 6.602], [0.401, 4.06, 7.434], [7.99, 2.516, 0.073], [1.435, 6.193, 5.161], [0.233, 7.035, 7.851], [6.998, 10.629, 6.403], [5.798, 9.354, 8.851], [5.529, 4.442, 0.3], [8.051, 5.078, 6.534], [0.616, 0.897, 7.739], [3.355, 10.332, 0.032], [0.547, 9.115, 5.861], [7.073, 9.398, 1.451], [10.309, 4.97, 2.702], [8.553, 0.246, 8.553], [2.65, 9.108, 7.908], [5.149, 0.282, 3.585], [8.935, 10.201, 3.981], [4.346, 0.022, 6.137], [9.5, 2.057, 2.874]], "Na": [[6.701, 7.772, 4.029], [1.168, 6.516, 10.49], [1.693, 0.92, 4.16], [10.408, 8.061, 2.836], [0.124, 9.268, 10.311], [5.626, 1.55, 9.346], [2.727, 4.935, 2.552], [6.782, 3.537, 3.37], [5.058, 7.531, 0.215], [5.72, 2.923, 6.223], [3.089, 4.329, 9.463]], "O": [[7.718, 9.433, 7.876], [10.143, 3.501, 3.552], [2.14, 3.587, 6.958], [5.483, 4.82, 4.901], [6.375, 9.464, 10.523], [10.101, 8.22, 6.816], [3.055, 5.444, 5.043], [4.738, 7.251, 5.028], [8.122, 1.124, 7.006], [9.887, 6.65, 9.156], [5.844, 0.63, 5.217], [4.971, 5.519, 9.72], [6.527, 3.284, 10.338], [0.717, 5.724, 6.705], [10.235, 0.059, 8.729], [1.679, 0.057, 0.306], [2.896, 7.858, 3.208], [5.978, 9.838, 2.708], [4.267, 2.863, 8.103], [6.385, 5.197, 1.7], [7.07, 5.343, 8.092], [10.553, 9.747, 4.461], [0.854, 4.299, 9.211], [5.695, 7.661, 8.442], [4.594, 5.713, 7.06], [0.076, 0.97, 2.341], [2.385, 1.999, 1.99], [3.143, 6.58, 1.074], [1.768, 7.914, 5.461], [7.902, 1.055, 9.884], [9.178, 3.839, 10.19], [2.103, 1.594, 8.415], [7.014, 7.559, 1.721], [0.582, 6.001, 3.679], [1.616, 7.866, 8.543], [4.105, 3.683, 1.018], [1.22, 8.154, 1.305], [0.392, 4.763, 1.101], [1.409, 10.219, 6.939], [7.902, 3.596, 5.624], [4.257, 1.068, 0.38], [7.782, 6.081, 10.597], [7.924, 6.72, 5.963], [8.892, 1.238, 4.365], [4.85, 1.866, 2.87], [8.604, 9.641, 2.359], [3.349, 1.507, 6.219], [0.44, 2.298, 0.129], [8.781, 5.871, 2.256], [3.719, 10.249, 4.39], [3.785, 9.653, 9.187], [3.754, 9.113, 6.55], [5.586, 10.654, 7.559], [7.883, 9.46, 5.311], [3.604, 9.028, 1.167], [8.238, 2.408, 1.775], [9.361, 4.568, 7.622], [10.573, 2.29, 6.799]], "P": [[4.501, 5.792, 5.472], [7.555, 6.172, 1.373], [2.992, 2.413, 7.437], [2.671, 7.899, 1.695]], "Si": [[5.615, 6.084, 8.339], [3.972, 2.145, 1.54], [0.062, 3.822, 10.54], [1.129, 1.281, 1.177]]}}, "structure_relaxed_by_dft": {"cubic_cell_side_angstrom": 10.677, "positions_angstrom": {"Al": [[8.956, 2.226, 5.869], [3.384, 8.471, 4.793], [8.636, 5.32, 9.149], [8.333, 8.24, 6.581], [0.4, 4.046, 7.407], [7.949, 2.519, 0.09], [1.429, 6.169, 5.142], [0.227, 7.006, 7.829], [6.978, 10.599, 6.376], [5.79, 9.321, 8.809], [5.472, 4.432, 0.301], [8.018, 5.05, 6.496], [0.641, 0.892, 7.723], [3.336, 10.286, 0.024], [0.561, 9.082, 5.848], [7.058, 9.35, 1.443], [10.26, 4.953, 2.703], [8.528, 0.252, 8.526], [2.665, 9.053, 7.876], [5.133, 0.293, 3.564], [8.909, 10.155, 3.954], [4.334, 0.032, 6.111], [9.473, 2.055, 2.876]], "Na": [[6.692, 7.729, 4.024], [1.175, 6.489, 10.434], [1.677, 0.901, 4.144], [10.403, 8.036, 2.842], [0.007, 9.236, 10.346], [5.61, 1.541, 9.315], [2.682, 4.906, 2.538], [6.737, 3.514, 3.364], [5.041, 7.506, 0.195], [5.715, 2.897, 6.198], [3.063, 4.344, 9.398]], "O": [[7.69, 9.406, 7.842], [10.16, 3.474, 3.556], [2.145, 3.596, 6.953], [5.464, 4.785, 4.886], [6.383, 9.418, 10.473], [10.067, 8.194, 6.794], [3.036, 5.407, 5.0], [4.721, 7.212, 4.986], [8.101, 1.132, 6.987], [9.827, 6.636, 9.127], [5.83, 0.637, 5.191], [4.936, 5.506, 9.675], [6.481, 3.27, 10.32], [0.7, 5.702, 6.677], [10.207, 0.046, 8.692], [1.658, 0.04, 0.285], [2.862, 7.836, 3.198], [5.979, 9.809, 2.701], [4.276, 2.871, 8.07], [6.327, 5.175, 1.704], [7.03, 5.31, 8.048], [10.526, 9.714, 4.449], [0.842, 4.299, 9.179], [5.683, 7.636, 8.384], [4.549, 5.698, 7.02], [0.054, 0.944, 2.328], [2.364, 1.967, 1.994], [3.14, 6.553, 1.07], [1.778, 7.881, 5.455], [7.892, 1.056, 9.867], [9.126, 3.829, 10.156], [2.123, 1.596, 8.395], [6.982, 7.522, 1.728], [0.552, 6.005, 3.673], [1.634, 7.806, 8.497], [4.042, 3.678, 0.998], [1.217, 8.123, 1.284], [0.386, 4.754, 1.108], [1.436, 10.176, 6.921], [7.878, 3.578, 5.577], [4.235, 1.061, 0.369], [7.733, 6.053, 10.562], [7.891, 6.697, 5.935], [8.861, 1.226, 4.351], [4.845, 1.877, 2.848], [8.602, 9.583, 2.328], [3.345, 1.522, 6.19], [0.427, 2.287, 0.127], [8.72, 5.813, 2.259], [3.701, 10.221, 4.362], [3.794, 9.602, 9.152], [3.77, 9.074, 6.517], [5.57, 10.633, 7.534], [7.861, 9.428, 5.286], [3.595, 8.997, 1.168], [8.209, 2.432, 1.791], [9.319, 4.541, 7.595], [10.553, 2.28, 6.776]], "P": [[4.475, 5.759, 5.434], [7.504, 6.135, 1.377], [3.0, 2.421, 7.412], [2.661, 7.868, 1.686]], "Si": [[5.578, 6.059, 8.29], [3.944, 2.142, 1.528], [0.052, 3.814, 10.507], [1.112, 1.259, 1.168]]}}, "run_times": ["melt and quench on the learned potential PET-MAD-S 1.6 (with VASP's single points, to correct its pressure), 6 runs (100 to 103 atoms): 6,574 to 7,726 s each on 4 vCPUs (AMD EPYC).", "r²SCAN+rVV10 relaxation in VASP, 6 runs (100 to 103 atoms): 414 to 1,843 s each on 16 vCPUs (AMD EPYC, Intel Xeon).", "r²SCAN response to a field in VASP, 4 runs (101 to 103 atoms): 1,220 to 1,717 s each on 16 vCPUs (AMD EPYC).", "r²SCAN response to a field in VASP (again, by damped steps, as the Born charges had missed their sum rule) (102 atoms): 2,343 s on 16 vCPUs (AMD EPYC).", "r²SCAN+rVV10 force constants in VASP, 4 runs (101 to 103 atoms): 859 to 2,131 s each on 16 vCPUs (AMD EPYC, Intel Xeon).", "r²SCAN+rVV10 elastic constants in VASP, 6 runs (100 to 103 atoms): 1,341 to 2,232 s each on 16 vCPUs (AMD EPYC, Intel Xeon).", "HSE06 levels in VASP, 4 runs (101 to 103 atoms): 95 to 167 s each on 16 vCPUs (AMD EPYC, Intel Xeon).", "r²SCAN optical spectrum in VASP, 4 runs (101 to 103 atoms): 501 to 648 s each on 16 vCPUs (AMD EPYC, Intel Xeon)."]}